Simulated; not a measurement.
{"formula": "AgAlO2", "space_group": "Pna2_1", "property": "point defect", "of": {"defect": "Mn on Al's site"}, "method": {"name": "r²SCAN supercell at one k-point, searched from several starting structures in PBEsol, relaxed in VASP, given its energies by single points in our DFT code, corrected for its size, and set against HSE06's band edges", "program": "VASP 6.6.1 for the supercells' structures, with our DFT code for their energies, our DFT code for the band edges and the permittivity, and pydefect 0.10.1 for the correction", "known_error": "Twenty-nine levels of Ti to Cu, nearly all in tetrahedral semiconductors, were 0.2 eV from measured ones on average, but both in gaps of over 3.5 eV were 0.8 too high; formation energies were 0.5 eV off for Schottky and Frenkel pairs, nearly all in halides, and a like calculation of neutral oxygen vacancies was 0.8 eV off. All those tests but the oxygen vacancies' had VASP's energies for the supercells, and not our DFT code's. The cells weren't relaxed again in our DFT code, which would usually change the energies only slightly. A capture's relaxation and emission peak are more sensitive to that."}, "notes": ["Charges from +4 to 0 were calculated, in a supercell of 64 atoms whose images lie 10.3 Å apart. There, at one mean-value k-point, away from Γ, VASP relaxed 26 defect structures with PBEsol, and then, with r²SCAN, the best at each charge that the defect held. A relaxation stops, often at its first step in the second functional, once it is predicted to gain under 4 meV more in the first or 8 meV in the second, and that gain is counted. One that runs out of steps may have up to 50 meV left. The size correction (after Kumagai and Oba) uses a static permittivity of 7.6 to 9.8 by axis.", "The remaining notes are on the crystal's structure and ground state.", "A real form can lie above another if it is made at high pressure or temperature. DFT can also misrank two forms, as r²SCAN puts rutile above anatase, and hcp Co above bcc.", "r²SCAN puts Cu's and Ag's filled d levels too high, so such a compound's gap is typically 0.8 to 1.5 eV too narrow, and can close."], "caution": "Some of these results are doubtful; see the notes after them.", "structure": {"cell": {"a": 5.395, "b": 6.97, "c": 5.417}, "sites": [["Ag", "4a", 0.053, 0.135, 0], ["Al", "4a", 0.0643, 0.6245, -0.0002], ["O", "4a", 0.0313, 0.5682, 0.3145], ["O", "4a", 0.1217, 0.1735, 0.4355]], "relaxed_in": "r²SCAN", "starting_structure": "a measured one from the Crystallography Open Database"}, "values": {"host_band_gap_eV": 2.39, "stable_charges": [2, 1, 0], "further_charges_may_be_stable": true, "transition_levels": [{"charges": "+2/+1", "above_valence_band_eV": 0.75, "below_conduction_band_eV": 1.64}, {"charges": "+1/0", "above_valence_band_eV": 1.63, "below_conduction_band_eV": 0.76}], "formation_energy_with_fermi_level_at_valence_band_top_eV": {"+2": -0.32, "+1": 0.42, "0": 2.05}, "formation_energy_with_fermi_level_in_mid_gap_eV": 1.62, "growth_for_these_energies": {"chemical_potentials_from_elements_at_0_K_eV": {"Mn": -5.56, "Al": -7.81}, "in_equilibrium_with": ["the phases into which the crystal would decompose, in its place", "solid Al₂O₃ from the Materials Project", "solid Ag₃O from the Materials Project", "solid Ag₄Mn₃O₈ from the Materials Project"]}, "unpaired_electrons": {"+2": 2, "+1": 3, "0": 4}, "capture_of_a_carrier": {"charge_before": 0, "captures": "hole", "zero_phonon_line_eV": 1.63, "relaxation_energy_eV": null, "mean_phonon_energy_meV": null, "huang_rhys_factor": null, "classical_barrier_to_nonradiative_capture_eV": null, "emission_peak_if_radiative_eV": null, "emission_width_at_300_K_eV": null}}, "ground_state": {"method": "r²SCAN", "program": "our DFT code", "energy_above_hull_meV_per_atom": 83, "magnetic_order": "none"}, "notes_on_the_results": {"notes": ["Aligned by the mean electrostatic potential, HSE06's valence-band top lies 0.87 eV below r²SCAN's, and its conduction-band bottom 0.27 eV above r²SCAN's, whose gap is 1.25 eV with the supercell's settings. Unless it is said below, a deep level stays put while those edges move, so its depth changes by that edge's shift.", "The formation energies and levels are from single points in our DFT code with r²SCAN, at the same k-point, on the structures that VASP relaxed: the perfect cell's and the defect's at charges of +4, +2, +1 and 0. The elements' energies are our DFT code's too, as the chemical potentials are. The structures, the spins, the orbitals that decide which states count and the relaxation that follows a capture are VASP's. So are r²SCAN's own gap and band edges above, and the energy by which the perfect crystal traps a carrier, which therefore compares only roughly with the energies here.", "At a charge of +2, with two unpaired electrons and 90% of the atoms' spin on one Mn, it has 4 O at 1.72 Å, where Al had 4 O at 1.76 Å. At a charge of +1, with three unpaired electrons and 92% of the atoms' spin on one Mn, it has 4 O at 1.78 to 1.82 Å, where Al had 4 O at 1.76 Å. At a charge of 0, with four unpaired electrons and 94% of the atoms' spin on one Mn, it has 4 O at 1.85 to 1.90 Å, where Al had 4 O at 1.76 Å.", "By these energies the crystal can't form from O₂ at 1000 K and 1 bar (−1.10 eV for O), so, of the growths that its competing phases allow, the one that needs the least of that gas is taken, whether or not it is the best. These energies put the crystal 24 meV per atom above its competing phases of other formulas, which is within the functional's error, so it is taken as level with them, which narrows the chemical potentials' range or fixes them.", "At a charge of 0 the defect can capture a hole from the valence-band top, which frees 1.63 eV. The energy that the atoms then give to phonons is uncertain, since before they move the captured carrier may lie partly in a band, so it isn't given, and nor is what follows from it. Any error in HSE06's gap passes into these energies. Transitions within Mn's own d or f shells weren't calculated. The hole is taken from its band's edge, though by this method it first traps itself in this crystal, by 0.63 eV, which would lower the zero-phonon line by as much.", "Where Mn has a partly filled d or f shell, its levels are less sure, since r²SCAN misplaces such a shell. No run was made at a negative charge, since the search stops where PBEsol shows no level of the defect's own for more electrons, so such a state isn't ruled out.", "These numbers aren't settled, and are only for information. With the Fermi level at the valence-band top, the formation energy came out at 2.57 eV at a charge of +4.", "With the Fermi level less than 0.16 eV above the valence-band top its energy is below zero, so it would form until it had pushed the Fermi level back.", "The level (+2/+1) lies inside r²SCAN's own valence band, and would leave the gap if it moved with that edge to HSE06's. By this method, the last hole at a charge of +2 is bound hardly more deeply, if at all, than one that traps itself in the perfect crystal, which gains 0.63 eV with its self-interaction avoided. So it may belong or pass to the host, and that charge may not be stable. Only the nearest neighbours are listed, so longer bonds may be left out.", "The remaining notes are on the crystal's structure and ground state.", "The crystal lies 83 meV per atom above another structure of this formula, a measured one (COD 1509232) in space group P6_3/mmc."]}, "run_times": {"this_property": ["Our DFT code, r²SCAN single point, 6 runs: from 9 s (16 atoms, 54 k-points) to 99 s (64 atoms, 1 k-point, spin-polarised, charged cell) on 4 vCPUs, summing to 5.1 min.", "Our DFT code, HSE06 single point (16 atoms, 90 k-points): 58 s on 16 vCPUs (AMD EPYC).", "Our DFT code, r²SCAN single point with band energies (16 atoms, 108 k-points, bands at 4 k-points): 19 s on 4 vCPUs (AMD EPYC).", "Our DFT code, r²SCAN DFPT Γ-point phonons, permittivity and Born charges with their ground state (16 atoms, 96 k-points, further k-points of its own for the field's response): 84 s on 16 vCPUs (AMD EPYC).", "pydefect, finite-size charge corrections, 24 runs: 2 to 3 s each on 4 vCPUs, summing to 59 s.", "Its runs, timed or not, include those on the perfect crystal, and any on an element, but not those behind its hull of competing phases."]}}